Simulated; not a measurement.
{"formula": "CdFe2O4", "space_group": "Fd-3m", "property": "the paramagnet's gap, local moments and mass enhancement, from its d electrons' repulsion", "method": {"name": "DFT+DMFT, starting from the crystal as relaxed in r²SCAN+U (U = 2.5 eV on Fe)", "program": "w2dynamics 1.1.5; Quantum ESPRESSO 7.5; TRIQS 4.0.2", "settings": {"double_counting": "following", "kelvin": 600, "anion_u": true}, "run_in": "r²SCAN+DMFT at 600 K", "by_quantity": ["band gap: r²SCAN+DMFT at 600 K, paramagnetic"], "in_general": "Dynamical mean-field theory solves open d shells' density–density repulsion by quantum Monte Carlo, without magnetic order, spin–orbit coupling or correlations between atoms. It starts from DFT, with a fixed U lowering anions' p levels. U is from linear response (±0.5 eV), and J 70% of the atom's. Gaps are mostly within 1 eV of measurement (Fe₂O₃'s is nearly doubled), γ within about threefold. Some Mott insulators stay metallic. Its bands are r²SCAN's, or PBEsol's if that loop fails, lets a d count run away or loses a high spin. In our tests its gaps on r²SCAN's and PBEsol's bands differed by up to about 0.8 eV, either way. On r²SCAN's its γ was lower in 9 of 10 metals, typically by 15%, and so further below measurement in 8. On r²SCAN's bands over a third of the high-spin oxides of Mn, Fe and Co didn't settle, and so got no values. On PBEsol's, the fluoride MnF₂'s gap is 2 to 4 eV too narrow. Quantum ESPRESSO gives the bands and U. TRIQS gives the orbitals and lattice sums, and w2dynamics the Monte Carlo, which TRIQS repeats. Our own scripts run the loop, fit the self-energy, and derive gaps, masses and γ.", "caveats": ["A broad band may give none, though it holds many states. The gap is found from a self-energy that is continued from imaginary frequencies, so gaps that differ by under about 0.4 eV may differ only by noise.", "Hund's coupling, the double counting and the use of a U on anions were chosen here to suit measured gaps, masses and heat capacities, perhaps including this crystal's."]}, "structure": {"origin_choice": 2, "cell": {"a": 8.733}, "sites": [["Cd", "8a", 0.125, 0.125, 0.125], ["Fe", "16d", 0.5, 0.5, 0.5], ["O", "32e", 0.2673, 0.2673, 0.2673]], "relaxed_in": "r²SCAN+U (U = 2.5 eV on Fe)", "starting_structure": "a calculated one from the Materials Project"}, "values": {"paramagnet's_state_by_DMFT_(insulator_semimetal_bad_metal_damped_metal_or_Fermi_liquid)": "insulator", "paramagnet's_gap_by_DMFT_in_eV": 3.3, "magnetic_ions'_share_of_the_states_at_the_poorer_edge_of_the_gap_by_DMFT_taken_as_0_if_there_is_no_gap_or_a_wide_band_sets_it_in_%": 50, "mass_enhancement_by_DMFT": null, "electronic_heat_capacity_coefficient_γ_by_DMFT_per_formula_unit_in_mJ/(mol_K²)": null, "paramagnet's_largest_lasting_local_moment_along_one_axis_by_DMFT_in_μB": 4.7, "largest_instantaneous_local_moment_along_one_axis_by_DMFT_in_μB": 4.74}, "notes_on_the_results": {"notes": ["DFT+DMFT of the paramagnet at 600 K, by w2dynamics and TRIQS on Quantum ESPRESSO's r²SCAN bands without spin (with a GGA's pseudopotentials). The p levels are lowered by a fixed U, from linear response in other compounds: 8 eV on O. The d shells have U from linear response in PBEsol and J at 70% of the free atom's: 6.7 and 0.82 eV for Fe. A first loop didn't settle, and this is a second with other random numbers.", "The paramagnet is an insulator, with a gap of 3.3 eV, where the bands have none. In their nearest 0.5 eV, the main bodies of states are 50% Fe d on the filled side and 95% Fe d on the empty one.", "Fe's d shell holds 5.27 electrons with its share of the bonds (6.05 in the bands), and that number fluctuates by ±0.49. Electrons in each orbital, lowest level first: t₂g 1.03; t₂g 1.03 × 2; eg 1.09 × 2.", "Fe's moment is 4.74 μB at any instant, as a root mean square along one axis, and 4.72 μB of that lasts rather than being screened. Its d states peak at about −1.9, +2.1 and +3.6 eV from the middle of the gap. Peaks that lie over 1 eV away are rough, and may merge. A broad band may give none, though it holds many states. The gap is found from a self-energy that is continued from imaginary frequencies, so gaps that differ by under about 0.4 eV may differ only by noise."]}, "run_times": {"this_calculation": ["Quantum ESPRESSO, DFPT@PBEsol linear-response Hubbard U with its ground state (14 atoms, 1 perturbed atom, coarse k- and q-meshes): 3.6 min on 16 vCPUs (Intel Xeon)."]}}